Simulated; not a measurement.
{"formula": "Cs2S2O6", "space_group": "P6_3mc", "property": "quasiparticle band gap", "method": {"name": "G₀W₀ from r²SCAN, without phonons or spin–orbit coupling, but for the values that name the coupling", "program": "dft", "known_error": "In our tests on 11 crystals to which it gave over 7 eV, G₀W₀ from r²SCAN missed the measured band gap by 0.45 eV on average and by up to 0.9, and was too wide in all five oxides and too narrow in three of four fluorides."}, "notes": ["For the gap with spin–orbit coupling, each band edge is moved as the coupling moves it in r²SCAN.", "Excitons absorb light below this gap: by some tens of meV in a covalent semiconductor, by up to several tenths of an eV in an oxide, and by 1 to 4 eV where molecular ions or separate groups, such as NO₂⁻ or VO₄³⁻, hold them.", "The DFT code gives the quasiparticle levels, and our own scripts extrapolate them in plane waves and k-points and interpolate them onto a denser mesh of k-points."], "structure": {"cell": {"a": 6.349, "c": 11.672}, "sites": [["Cs", "2a", 0, 0, 0], ["Cs", "2b", "1/3", "2/3", 0.2395], ["S", "2b", "1/3", "2/3", 0.7207], ["S", "2b", "1/3", "2/3", 0.9053], ["O", "6c", 0.2044, 0.7956, 0.6909], ["O", "6c", 0.4619, 0.5381, 0.9376]], "relaxed_in": "r²SCAN", "starting_structure": "a measured one from the Crystallography Open Database"}, "values": {"band_gap_eV": 8.69, "gap_type": "direct", "valence_top_at": "Γ", "conduction_bottom_at": "Γ", "least_direct_gap_eV": 8.69, "numerical_error_eV": 0.1, "quasiparticle_weight_at_valence_top": 0.82, "quasiparticle_weight_at_conduction_bottom": 0.88, "gap_between_the_same_states_in_r²SCAN_eV": 6.11, "gap_between_the_same_states_with_bare_exchange_eV": 13.9, "band_gap_with_spin_orbit_eV": 8.69, "least_direct_gap_with_spin_orbit_eV": 8.69}, "ground_state": {"method": "r²SCAN", "program": "dft", "energy_above_hull_meV_per_atom": 18, "band_gap_eV": 6.11, "magnetic_order": "none"}, "notes_on_the_results": {"notes": ["On 18 k-points, with the screening and the empty bands cut off at 100 eV, G₀W₀'s gap is an unconverged 8.04 eV. Extrapolating the mesh, from 8 and 18 points, changes that by 0.00 eV. Extrapolating the basis, by runs with harder PAW files and cutoffs of up to 260 eV on a coarser mesh, and by a remainder that is fitted to higher cutoffs in small cells, changes it by +0.65 eV. The numerical error is about ±0.10 eV, mostly from the basis.", "Leaving out phonons usually makes so wide a gap wider than the real one, but G₀W₀ itself can fall short here, and the two errors then partly cancel: against measured gaps with the phonons' narrowing removed, G₀W₀ from r²SCAN was 0.3 eV too narrow in MgO and 0.9 in LiF.", "Spin–orbit coupling changes r²SCAN's gap by under 0.02 eV."]}, "run_times": {"this_property": ["G₀W₀@r²SCAN quasiparticle energies with their ground state, 3 runs (20 atoms): from 26 s (4 k-points, 991 bands, 100 eV screening cutoff) to 88 s (4 k-points, 1,061 bands, 105 eV screening cutoff) on 4 vCPUs (AMD EPYC), summing to 2.7 min.", "G₀W₀@r²SCAN quasiparticle energies with their ground state, 2 runs (20 atoms): 44 s (4 k-points, 2,027 bands, 165 eV screening cutoff) and 49 s (18 k-points, 991 bands, 100 eV screening cutoff) on 16 vCPUs (AMD EPYC).", "G₀W₀@r²SCAN quasiparticle energies with their ground state (20 atoms, 4 k-points, 3,944 bands, 260 eV screening cutoff): 2.2 min on 60 vCPUs (AMD EPYC).", "r²SCAN single point with band energies (20 atoms, 32 k-points, bands at 4 k-points): 9 s on 4 vCPUs (Intel Xeon 6975P-C).", "r²SCAN+SOC single point with band energies (20 atoms, 32 k-points, with a search for the band edges over many further k-points): 22 s on 16 vCPUs (AMD EPYC).", "Together these used 2.9 vCPU-hours."]}}